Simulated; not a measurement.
{"formula": "Ca3Ni2P3", "space_group": "Cmcm", "property": "electric field gradients and quadrupole couplings", "method": {"name": "r²SCAN", "program": "our DFT code", "known_error": "In our tests on 74 crystals, 83 quadrupole couplings of various elements lay typically 10% from the measured ones, and within 25% four times in five, though small ones can be far off."}, "notes": ["The gradients are for atoms at rest. Vzz is the tensor's principal value of largest size. A coupling is the size of eQVzz/h, for the isotope's tabulated quadrupole moment Q (Stone, IAEA, INDC(NDS)-0833, 2021). A site's number counts its element's sites in the structure's order.", "The gradient at Ni is less sure than the known error says. In our repeats of gradients over 0.3 × 10²¹ V/m² that passed our other checks, our DFT code's and VASP's sizes differed by over a quarter at 17 of 48 sites of Ni and 12 of 44 of Ir, against 4% of all others."], "caution": "Some of these results are doubtful; see the notes after them.", "values": {"sites": {"Ca1": {"Vzz_1e21_V_per_m2": -2.35, "asymmetry": 0.11, "Vzz_axis": "along c (towards a neighbouring P)", "isotope": "43Ca", "quadrupole_coupling_size_MHz": 2.31, "highest_NQR_line_MHz": 0.495}, "Ca2": {"Vzz_1e21_V_per_m2": -1.8, "asymmetry": 0.47, "Vzz_axis": "at 23° to its shortest bond (to P)", "isotope": "43Ca", "quadrupole_coupling_size_MHz": 1.77, "highest_NQR_line_MHz": 0.371}, "Ni": {"Vzz_1e21_V_per_m2": 4.77, "asymmetry": 0.39, "isotope": "61Ni", "quadrupole_coupling_size_MHz": 18.7, "highest_NQR_line_MHz": 9.59}, "P1": {"Vzz_1e21_V_per_m2": -1.83, "asymmetry": 0.66}, "P2": {"Vzz_1e21_V_per_m2": 7.05, "asymmetry": 0.1}}}, "structure": {"cell": {"a": 3.92, "b": 10.415, "c": 14.494}, "sites": [["Ca", "4c", 0, 0.0505, 0.25], ["Ca", "8f", 0, 0.3491, 0.0943], ["Ni", "8f", 0, 0.3665, 0.6187], ["P", "4c", 0, 0.7564, 0.25], ["P", "8f", 0, 0.0751, 0.0573]], "relaxed_in": "r²SCAN", "starting_structure": "a calculated one from the Alexandria database"}, "ground_state": {"method": "r²SCAN", "program": "our DFT code", "energy_above_hull_meV_per_atom": 63, "magnetic_order": "none"}, "notes_on_the_results": {"notes": ["At Ni, P1 and P2, a coarser mesh of k-points may change the gradient by up to a quarter, or by 0.04 × 10²¹ V/m² where it is small."]}, "run_times": {"this_property": ["Our DFT code, r²SCAN single point with electric field gradients, 2 runs (16 atoms): 14 s (300 k-points) and 21 s (648 k-points) on 16 vCPUs (AMD EPYC)."]}}